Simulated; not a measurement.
{"property": "core-level binding energies and their shifts (XPS)", "surface": "bare α-Al₂O₃(0001)", "species": "COS (carbonyl sulfide), adsorbed whole. Its C is bonded to 1 O of the surface; its S is bonded to 1 Al of the surface; its O is bonded to 1 Al of the surface.", "structure_from": "r²SCAN+rVV10 in our DFT code relaxed it, after a search with a learned potential. It's the lowest structure found in which the adsorbate stays whole, and its reactions, which may lead lower, weren't searched for. In that functional it lies at -1.50 eV from the clean slab and the free adsorbate.", "series": ["Core levels after adsorption of COS on bare oxides, changing the oxide", "Core levels after adsorption of COS on α-Al₂O₃(0001), changing how the surface is ended"], "slab": "The slab was cut from the bulk crystal, with 4 Al–O₃–Al layers, of which the lowest is held. Its back is bare and relaxed. Here its cell has 56 Al, 85 O, C and S in all, on 1.37 nm², which makes 0.73 of the added species per nm².", "definition": "A binding energy is the energy that takes one electron out of that atom's core shell, with the other electrons relaxed and the nuclei held, as in the main line of an X-ray photoelectron spectrum (XPS). It counts from the clean face's vacuum level, with the substrate's own lines held where they are on the clean face, as spectra are aligned in practice. A measured spectrum counts from the sample's Fermi level, and so lies several eV lower, so it's the distances between the lines here, the substrate's included, that compare with one. A shift is this line less the other, so that a positive one is a higher binding energy. Its initial-state part is the change in the depth of the shell's Kohn–Sham level without a hole, and its final-state part is the rest, which is negative where the hole is better screened. Satellites, multiplets and vibrations are left out.", "method": "Plane-wave PAW DFT in VASP 6.6.1, in r²SCAN, HSE06 and PBEsol, all on that one structure, with a cutoff of 450 eV, real-space projectors, Gaussian smearing of 0.05 eV, the Γ point, and the Coulomb kernel cut off across the vacuum. The PAW files are Al_GW, O, C and S_GW. Each energy is the difference of two self-consistent total energies, with and without the hole (ΔSCF). The hole is spherical and has no spin, and the rest of the core is frozen. The runs have no spin. The electron leaves the slab. Our own classical correction turns the thin slab, with a hole in every cell, into a thick solid with one hole. It treats the hole as a charge in a layered dielectric (after Komsa and Pasquarello, Phys. Rev. Lett. 110, 095505, 2013), whose permittivity is the slab's own answer to a field in r²SCAN. With a hole the bands' fillings are held, with few or no empty bands, so VASP's warnings of too few bands and of their order are expected. The energy is minimised until a step gains under 3 meV, or for at most 16 steps (twice, if those still gain over 30), in PBEsol from the ground state's orbitals, and then in each other functional from the last one's. That aims at the state which grows out of the ground state, though where the hole pulls an empty level down, electrons can drift into it. Charges are Bader's, from critic2, and count the hole's own. They're only a rough guide to a shift, since a hole makes its atom's basin swell, and the border between two atoms of one element moves easily. So a species' gain of Bader electrons overstates what the hole draws from the slab, most of all where its atom is bonded to the surface. A bond here is a distance within about 0.4 Å of the sum of two covalent radii.", "scale": "The calculation gives only differences, so each functional is made to match one measured line of each element, which no shift depends on: S 2p3/2 at 170.2 eV in H2S gas (as given by Jolly, 1980); O 1s at 539.9 eV in H2O gas (as given by Ozaki et al., 2016); C 1s at 290.84 eV in CH4 gas (as given by Wang and Chong, 2025); Al 2p3/2 at 72.7 eV from the Fermi level in aluminium (as given by Preobrajenski et al., 2021), with HSE06 made to match r²SCAN on AlCl3 gas instead. ", "known_errors": "Our lab check was on OH, water and small molecules on oxides, half of them on TiO₂. r²SCAN missed 14 measured shifts between two lines of one element in one sample by 0.30 eV on average, or 11% of their mean size (HSE06 by 0.31 eV and PBEsol by 0.29 eV), and by 1.1 at most, and had the right sign in 14 of the 14 of 0.2 eV or more. It missed 4 distances between lines of unlike elements by 0.34 eV on average, or 0.16% (HSE06 by 0.26 eV and PBEsol by 0.53 eV), and by 0.5 at most. That met our own marks. It had no case like this one, with such a species on this sort of substrate, so these values' errors may be larger. The scale of Al is set in a metallic crystal, and carries over to other materials less well. On such scales r²SCAN's binding energies of gases were off from measurements by -0.1 to +0.1 eV for Sn, -1.2 to -0.3 eV for Ti, -1.1 to -0.3 eV for Cr, +0.3 to +0.4 eV for Fe and +0.2 to +0.9 eV for Co (at most 0.3%), and no other element was tested. A distance between such a line and another element's has that error too, and shifts between like compounds should be surer. On the molecules by which we chose the PAW files, r²SCAN's shifts differed on average from those of all-electron PySCF, whose whole core relaxes, by 0.29 eV for S (6%; 6 molecules; 0.05 eV in the final-state part alone), 0.03 eV for O (2%; 8 molecules; 0.05 eV in the final-state part alone), 0.05 eV for C (1%; 10 molecules; 0.03 eV in the final-state part alone) and 0.15 eV for Al (6%; 6 molecules; 0.09 eV in the final-state part alone). In tests on a few insulators and semiconductors, a line moved by 0.03 eV on average and 0.16 at most with the holes twice as far apart, at the same coverage (21 holes, in PBEsol); by 0.03 eV on average and 0.10 at most with a thicker slab (9 holes, in PBEsol); by 0.01 eV on average and 0.08 at most with a finer k-mesh (15 holes, in PBEsol); by 0.03 eV on average and 0.13 at most with a cutoff of 600 eV and exact projectors (9 holes, in r²SCAN). Between our thin slabs of one compound, the distance of the substrate's own lines from each other varies by up to about 0.4 eV (0.7 in SrTiO₃). No shift of a surface species from a free molecule was checked against measurements, and such a one also has the error of the face's vacuum level. The lines are for this coverage, and include the field of the species in the other cells. In three PBEsol tests outside metals, a quarter of the coverage moved a line by 0.14 to 0.37 eV, or 14 to 27% of the species' change to the vacuum level. A line also depends on its structure: bonds 0.02 Å shorter moved one molecule's Hf 4f by 0.22 eV.", "substrate": {"about": "Its own lines are of a hole on one atom near the clean slab's middle, which is only 3 Å under its outermost atoms, moved by their initial-state shifts to the mean of that element's atoms there.", "binding_energy_eV": {"Al 2p3/2": {"r²SCAN": 78.69, "HSE06": 78.57, "PBEsol": 78.47}, "O 1s": {"r²SCAN": 535.34, "HSE06": 535.24, "PBEsol": 535.46}}, "electronic_permittivity_in_the_slab's_middle_in_r²SCAN": 3.2, "change_of_the_vacuum_level_from_the_clean_face's_in_r²SCAN_eV": 0.23}, "lines": [{"line": "S 2p3/2", "atom": "S1", "which_is": "S in COS, bonded to C, and to Al of the surface", "atoms_like_it_with_itself": 1, "bond_lengths_ang": {"C": [1.72], "surface Al": [2.29]}, "height_over_the_clean_face's_outermost_heavy_atom_ang": 2.6, "binding_energy_eV": {"r²SCAN": 168.12, "HSE06": 168.15, "PBEsol": 168.15}, "shifts": [{"from": "free COS's S bonded to C", "eV": {"r²SCAN": -2.57, "HSE06": -2.53, "PBEsol": -2.55}, "initial-state_part_in_r²SCAN_eV": -0.88, "final-state_part_in_r²SCAN_eV": -1.69}], "in_r²SCAN": {"bader_charge_without_and_with_the_hole_e": [-0.31, -0.14], "species'_gain_of_bader_electrons_with_the_hole": 0.28, "correction_for_the_hole's_images_already_included_eV": 2.43}}, {"line": "O 1s", "atom": "O2", "which_is": "O in COS, bonded to C, and to Al of the surface", "atoms_like_it_with_itself": 1, "bond_lengths_ang": {"C": [1.24], "surface Al": [1.95]}, "height_over_the_clean_face's_outermost_heavy_atom_ang": 1.8, "binding_energy_eV": {"r²SCAN": 537.95, "HSE06": 537.9, "PBEsol": 537.96}, "shifts": [{"from": "the substrate's own line", "eV": {"r²SCAN": 2.61, "HSE06": 2.66, "PBEsol": 2.5}, "initial-state_part_in_r²SCAN_eV": 2.25, "final-state_part_in_r²SCAN_eV": 0.36}, {"from": "free COS's O bonded to C", "eV": {"r²SCAN": -2.48, "HSE06": -2.5, "PBEsol": -2.46}, "initial-state_part_in_r²SCAN_eV": -1.14, "final-state_part_in_r²SCAN_eV": -1.34}], "in_r²SCAN": {"bader_charge_without_and_with_the_hole_e": [-1.28, -0.75], "species'_gain_of_bader_electrons_with_the_hole": 0.27, "correction_for_the_hole's_images_already_included_eV": 2.4}}, {"line": "C 1s", "atom": "C3", "which_is": "C in COS, bonded to O and S, and to O of the surface", "atoms_like_it_with_itself": 1, "bond_lengths_ang": {"O": [1.24], "S": [1.72], "surface O": [1.37]}, "height_over_the_clean_face's_outermost_heavy_atom_ang": 1.5, "rerun": "So r²SCAN and HSE06 were run again from r²SCAN's own ground state, which stops sooner, with less of that transfer, and those are the values here. Where a transfer is real, the first value may be the better one. PBEsol's correction for the images takes the new dipole too. At first r²SCAN gave 294.42 eV.", "doubt": "Its energy was slow to settle, probably as electrons drifted into a level that the hole pulls down. So every functional's value may include some or all of that transfer, and a measured line may be split, or lie higher. ", "binding_energy_eV": {"r²SCAN": 294.55, "HSE06": 294.84, "PBEsol": 294.33}, "shifts": [{"from": "free COS's C bonded to O and S", "eV": {"r²SCAN": -0.85, "HSE06": -0.84, "PBEsol": -0.9}, "initial-state_part_in_r²SCAN_eV": 0.98, "final-state_part_in_r²SCAN_eV": -1.83}], "in_r²SCAN": {"bader_charge_without_and_with_the_hole_e": [1.31, 0.27], "species'_gain_of_bader_electrons_with_the_hole": 0.77, "correction_for_the_hole's_images_already_included_eV": 2.37}}, {"line": "O 1s", "atom": "O4", "which_is": "surface O bonded to 2 Al, and to C of the species", "atoms_like_it_with_itself": 1, "bond_lengths_ang": {"Al": [1.9, 1.99], "species C": [1.37]}, "height_over_the_clean_face's_outermost_heavy_atom_ang": 0.2, "binding_energy_eV": {"r²SCAN": 538.2, "HSE06": 538.17, "PBEsol": 538.23}, "shifts": [{"from": "the substrate's own line", "eV": {"r²SCAN": 2.86, "HSE06": 2.94, "PBEsol": 2.77}, "initial-state_part_in_r²SCAN_eV": 2.69, "final-state_part_in_r²SCAN_eV": 0.17}], "in_r²SCAN": {"bader_charge_without_and_with_the_hole_e": [-1.41, -0.84], "correction_for_the_hole's_images_already_included_eV": 2.3}}, {"line": "Al 2p3/2", "atom": "Al5", "which_is": "surface Al bonded to 3 O, and to S of the species", "atoms_like_it_with_itself": 1, "bond_lengths_ang": {"O": [1.7, 1.7, 1.9], "species S": [2.29]}, "height_over_the_clean_face's_outermost_heavy_atom_ang": 0.5, "binding_energy_eV": {"r²SCAN": 79.18, "HSE06": 79.12, "PBEsol": 79.03}, "shifts": [{"from": "the substrate's own line", "eV": {"r²SCAN": 0.49, "HSE06": 0.55, "PBEsol": 0.56}, "initial-state_part_in_r²SCAN_eV": 0.29, "final-state_part_in_r²SCAN_eV": 0.2}], "in_r²SCAN": {"bader_charge_without_and_with_the_hole_e": [2.44, 2.75], "correction_for_the_hole's_images_already_included_eV": 2.27}}, {"line": "Al 2p3/2", "atom": "Al6", "which_is": "surface Al bonded to 3 O, and to O of the species", "atoms_like_it_with_itself": 1, "bond_lengths_ang": {"O": [1.72, 1.72, 1.74], "species O": [1.95]}, "height_over_the_clean_face's_outermost_heavy_atom_ang": 0.3, "binding_energy_eV": {"r²SCAN": 78.91, "HSE06": 78.85, "PBEsol": 78.78}, "shifts": [{"from": "the substrate's own line", "eV": {"r²SCAN": 0.22, "HSE06": 0.28, "PBEsol": 0.31}, "initial-state_part_in_r²SCAN_eV": -0.2, "final-state_part_in_r²SCAN_eV": 0.42}], "in_r²SCAN": {"bader_charge_without_and_with_the_hole_e": [2.48, 2.95], "correction_for_the_hole's_images_already_included_eV": 2.2}}], "agreement_of_the_functionals": {"shifts_whose_sign_they_agree_on": 7, "shifts_whose_sign_they_disagree_on": 0, "their_mean_span": "0.09 eV, or 5% of the shifts' mean size"}, "clean_face's_top_atoms'_binding_energies_in_r²SCAN_eV": ["Al bonded to 3 O, 0.0 Å deep: 79.04", "O bonded to 3 Al, 0.1 Å deep: 535.48", "Al bonded to 6 O, 1.0 Å deep: 78.19", "Al bonded to 6 O, 1.3 Å deep: 78.65"], "structure": {"about": "In Å, with z along the outward normal. The atoms with lines are numbered, and the rest of the species and the slab's nearest atoms follow.", "cell_ang": [[12.576, 0.0, 0.0], [-6.288, 10.891, 0.0], [0.0, 0.0, 20.0]], "atoms": ["S1 0.00 0.00 0.00", "O2 2.41 -0.75 -0.80", "C3 1.28 -0.35 -1.10", "O4 0.89 -0.13 -2.40", "Al5 -0.90 0.43 -2.06", "Al6 3.62 -1.15 -2.28", "O -1.03 2.00 -2.72", "O -2.02 -0.66 -2.74", "O 3.47 0.47 -2.83", "O 2.43 -2.24 -2.89", "O 5.20 -1.74 -2.69", "Al 1.99 0.93 -3.66", "Al 1.08 -1.81 -4.06", "O 1.56 2.40 -2.73", "O -0.09 -2.60 -2.76", "O 2.18 -0.56 -4.89", "O 0.55 1.33 -4.82", "O -3.66 1.33 -2.71", "Al -2.54 2.43 -3.60", "O -0.51 -1.25 -4.87", "Al 2.86 -3.79 -3.63", "Al 6.38 -0.68 -3.56", "Al -1.63 -2.18 -3.59", "O 5.05 -0.19 -4.90", "O 3.96 -2.84 -4.91", "O 4.35 -4.20 -2.71", "Al -3.45 -0.14 -3.87", "O 6.03 0.87 -2.72", "Al 4.65 1.40 -3.90", "O -2.28 1.00 -4.89"]}, "run_times": ["the ground state of a slab in VASP, in PBEsol and then r²SCAN and then HSE06, with its answer to a field (143 atoms): 2,099 s on 16 vCPUs (AMD EPYC).", "a core hole of a slab in VASP, in PBEsol and then r²SCAN and then HSE06, 6 runs (143 atoms): 942 to 1,943 s each on 16 vCPUs (AMD EPYC).", "a core hole of a slab in VASP, in r²SCAN and then HSE06 (143 atoms): 945 s on 16 vCPUs (Intel Xeon)."]}